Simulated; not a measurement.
{"formula": "Cu7S4", "space_group": "Pnma", "property": "band gap", "method": {"name": "HSE06, without phonons or spin–orbit coupling", "program": "dft", "known_error": "In our tests HSE06 closed several narrow gaps, of up to 0.3 eV, and an optical one of 0.75 eV. A zero can also be false where the real crystal has a lower symmetry."}, "notes": ["The calculation keeps the crystal's symmetry, so it could miss a gap that needs orbitals or charges to order, or atoms to pair."], "structure": {"cell": {"a": 7.829, "b": 7.911, "c": 10.788}, "sites": [["Cu", "4c", 0.0145, 0.25, 0.0904], ["Cu", "4c", 0.0134, 0.25, 0.3434], ["Cu", "4c", 0.4211, 0.25, 0.8267], ["Cu", "8d", 0.1598, 0.0199, 0.9393], ["Cu", "8d", 0.2245, 0.089, 0.662], ["S", "4c", 0.2368, 0.25, 0.4845], ["S", "4c", 0.2886, 0.25, 0.0134], ["S", "8d", 0.0077, 0.0019, 0.2321]], "relaxed_in": "r²SCAN", "starting_structure": "a measured one from the Crystallography Open Database"}, "values": {"band_gap_eV": 0.0}, "measured": ["Measured on Cu1.75S (alloy, orthorhombic anilite, Pnma): optical gap 2.02 eV (direct-gap extrapolation, thermally evaporated film, Tauc plot)."], "ground_state": {"method": "r²SCAN", "program": "dft", "energy_above_hull_meV_per_atom": 6, "band_gap_eV": 0.0, "magnetic_order": "none"}, "notes_on_the_results": {"notes": ["The remaining notes are on the crystal's structure and ground state.", "The ground state's Fermi level lies about 0.4 eV below a gap of about 0.8 eV, with 4 holes between them for every 44 atoms."]}, "run_times": {"this_property": ["HSE06 single point with band energies (44 atoms, 18 k-points, bands at 10 k-points): 15 min on 32 vCPUs (AMD EPYC).", "HSE06 single point (44 atoms, 18 k-points): 5.2 min on 32 vCPUs (AMD EPYC).", "Together these used 11 vCPU-hours."]}}